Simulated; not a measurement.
{"series": "Guests making the same hops into vacancies of amorphous Ta₄N: hop 2, between sites of Ta", "what_changes": "the guest", "about": "These values are gathered from the members' own records, and the series may have further members that aren't given here. A pair of members is compared in the methods that have both. The methods disagree on it if two put it in opposite orders, each by more than any stated margin, and it's otherwise too close to tell if one is within that margin. Signs are counted likewise. A percentage is null where the mean size is within the margin. Agreement between methods doesn't show that they're right.", "quantities": [{"quantity": "the energy of putting the guest on that site, against both elements, in eV", "methods_and_checks": ["Plane-wave PAW DFT, on paths that a learned potential proposed, in cells of 100 to 120 atoms that learned potentials quenched. The other methods are single points on them, and PBEsol's and RPBE's are scaled to their own volumes. This sort of host hasn't been checked. In metallic glasses, changes between guests in the main method's mean activation over the host's own atom missed those in measured activation energies of diffusion by 105% of their size. Sites differ, and one guest's barriers in one host scatter by a median 60% of their mean."], "members": [{"member": "Li", "r²SCAN": 0.77, "PBEsol": 0.8, "RPBE": 0.7}, {"member": "Be", "r²SCAN": 0.9, "PBEsol": 0.85, "RPBE": 0.81}, {"member": "B", "note": "With no vacancy beside it, the guest slid 1.1 Å off the site.", "r²SCAN": 0.78, "PBEsol": 0.85, "RPBE": 0.72}, {"member": "Na", "r²SCAN": 2.47, "PBEsol": 2.6, "RPBE": 2.52}, {"member": "Al", "r²SCAN": 0.24, "PBEsol": 0.25, "RPBE": 0.26}, {"member": "Si", "r²SCAN": 0.47, "PBEsol": 0.24, "RPBE": 0.36}, {"member": "P", "r²SCAN": -0.56, "PBEsol": -0.58, "RPBE": -0.48}, {"member": "K", "r²SCAN": 4.74, "PBEsol": 4.67, "RPBE": 4.86}, {"member": "Ti", "r²SCAN": -0.61, "PBEsol": -0.62, "RPBE": -0.56}, {"member": "V", "r²SCAN": -0.21, "PBEsol": -0.19, "RPBE": -0.2}, {"member": "Cr"}, {"member": "Mn"}, {"member": "Fe"}, {"member": "Co"}, {"member": "Ni"}, {"member": "Cu", "r²SCAN": 1.0, "PBEsol": 1.0, "RPBE": 0.89}, {"member": "Zn", "r²SCAN": 0.9, "PBEsol": 0.93, "RPBE": 0.88}, {"member": "Ga", "r²SCAN": 0.65, "PBEsol": 0.66, "RPBE": 0.64}, {"member": "Ge", "r²SCAN": 0.59, "PBEsol": 0.54, "RPBE": 0.57}, {"member": "Y", "r²SCAN": 0.93, "PBEsol": 0.8, "RPBE": 0.89}, {"member": "Zr", "r²SCAN": -0.12, "PBEsol": -0.17, "RPBE": -0.12}, {"member": "Nb", "r²SCAN": -0.04, "PBEsol": -0.03, "RPBE": -0.04}, {"member": "Mo", "r²SCAN": 0.34, "PBEsol": 0.31}, {"member": "Ru", "r²SCAN": 0.19, "PBEsol": 0.26, "RPBE": 0.19}, {"member": "Rh", "r²SCAN": 0.03, "RPBE": 0.02}, {"member": "Pd", "PBEsol": 0.27, "RPBE": 0.2}, {"member": "Ag", "r²SCAN": 1.62, "PBEsol": 1.52, "RPBE": 1.52}, {"member": "In", "r²SCAN": 1.4, "PBEsol": 1.48, "RPBE": 1.54}, {"member": "Sn", "r²SCAN": 1.14, "PBEsol": 1.2, "RPBE": 1.19}, {"member": "Sb", "r²SCAN": 1.07, "PBEsol": 1.06, "RPBE": 1.11}, {"member": "La", "r²SCAN": 1.93, "PBEsol": 1.76, "RPBE": 1.87}, {"member": "Hf", "r²SCAN": -0.17, "PBEsol": -0.2, "RPBE": -0.12}, {"member": "W", "r²SCAN": 0.62, "PBEsol": 0.56, "RPBE": 0.55}, {"member": "Re", "r²SCAN": 0.41, "PBEsol": 0.47, "RPBE": 0.42}, {"member": "Ir", "r²SCAN": 0.03, "PBEsol": 0.14, "RPBE": 0.04}, {"member": "Pt", "r²SCAN": -0.38, "PBEsol": -0.23, "RPBE": -0.39}, {"member": "Au", "r²SCAN": 0.72, "PBEsol": 0.73, "RPBE": 0.67}, {"member": "Bi", "r²SCAN": 2.15, "PBEsol": 2.09, "RPBE": 2.16}]}, {"quantity": "the guest's binding to the vacancy, positive where they attract, in eV", "methods_and_checks": ["Plane-wave PAW DFT, on paths that a learned potential proposed, in cells of 100 to 120 atoms that learned potentials quenched. The other methods are single points on them, and PBEsol's and RPBE's are scaled to their own volumes. This sort of host hasn't been checked. In metallic glasses, changes between guests in the main method's mean activation over the host's own atom missed those in measured activation energies of diffusion by 105% of their size. Sites differ, and one guest's barriers in one host scatter by a median 60% of their mean."], "members": [{"member": "Li", "PBEsol": -0.1, "RPBE": -0.03}, {"member": "Be", "r²SCAN": -0.86, "PBEsol": -0.94, "RPBE": -0.81}, {"member": "B", "note": "Its record lists a doubt.", "r²SCAN": -1.23, "PBEsol": -1.31, "RPBE": -1.11}, {"member": "Na", "note": "The guest's places with and without the vacancy are 1.0 Å apart, so the difference between two sites might count as binding."}, {"member": "Al", "note": "The guest's places with and without the vacancy are 1.7 Å apart, so the difference between two sites might count as binding."}, {"member": "Si", "note": "The guest's places with and without the vacancy are 1.9 Å apart, so the difference between two sites would count as binding."}, {"member": "P", "note": "The pair falls from its start with hardly any barrier, so that is no resting place."}, {"member": "K", "note": "The guest's places with and without the vacancy are 1.1 Å apart, so the difference between two sites might count as binding."}, {"member": "Ti", "note": "Its record lists a doubt.", "r²SCAN": -0.11, "PBEsol": -0.12, "RPBE": -0.08}, {"member": "V", "r²SCAN": -0.57, "PBEsol": -0.62, "RPBE": -0.55}, {"member": "Cr"}, {"member": "Mn"}, {"member": "Fe"}, {"member": "Co"}, {"member": "Ni"}, {"member": "Cu", "note": "The guest's places with and without the vacancy are 1.4 Å apart, so the difference between two sites might count as binding."}, {"member": "Zn", "note": "The guest's places with and without the vacancy are 1.4 Å apart, so the difference between two sites might count as binding."}, {"member": "Ga", "note": "The guest's places with and without the vacancy are 1.3 Å apart, so the difference between two sites might count as binding."}, {"member": "Ge", "note": "The guest's places with and without the vacancy are 1.3 Å apart, so the difference between two sites might count as binding."}, {"member": "Y", "r²SCAN": 1.53, "PBEsol": 1.42, "RPBE": 1.48}, {"member": "Zr", "r²SCAN": 0.74, "PBEsol": 0.68, "RPBE": 0.68}, {"member": "Nb", "r²SCAN": 0.08, "PBEsol": 0.06, "RPBE": 0.06}, {"member": "Mo", "r²SCAN": -0.35, "PBEsol": -0.38, "RPBE": -0.35}, {"member": "Ru", "r²SCAN": -0.76, "PBEsol": -0.77, "RPBE": -0.68}, {"member": "Rh", "note": "The guest's places with and without the vacancy are 1.6 Å apart, so the difference between two sites might count as binding."}, {"member": "Pd", "note": "The guest's places with and without the vacancy are 1.2 Å apart, so the difference between two sites might count as binding."}, {"member": "Ag", "note": "The guest's places with and without the vacancy are 1.2 Å apart, so the difference between two sites might count as binding."}, {"member": "In", "note": "The guest's places with and without the vacancy are 1.2 Å apart, so the difference between two sites might count as binding."}, {"member": "Sn", "note": "The guest's places with and without the vacancy are 1.3 Å apart, so the difference between two sites might count as binding."}, {"member": "Sb", "note": "The guest's places with and without the vacancy are 1.3 Å apart, so the difference between two sites might count as binding."}, {"member": "La", "note": "The guest's places with and without the vacancy are 1.2 Å apart, so the difference between two sites might count as binding."}, {"member": "Hf", "r²SCAN": 0.6, "PBEsol": 0.57, "RPBE": 0.59}, {"member": "W", "r²SCAN": -0.42, "PBEsol": -0.41, "RPBE": -0.39}, {"member": "Re", "r²SCAN": -0.74, "PBEsol": -0.72, "RPBE": -0.7}, {"member": "Ir", "note": "The guest's places with and without the vacancy are 1.7 Å apart, so the difference between two sites might count as binding."}, {"member": "Pt", "note": "The guest's places with and without the vacancy are 1.2 Å apart, so the difference between two sites might count as binding."}, {"member": "Au", "note": "The guest's places with and without the vacancy are 1.2 Å apart, so the difference between two sites might count as binding."}, {"member": "Bi", "note": "The guest's places with and without the vacancy are 1.3 Å apart, so the difference between two sites might count as binding."}]}, {"quantity": "the hop's barrier, in eV", "methods_and_checks": ["Plane-wave PAW DFT, on paths that a learned potential proposed, in cells of 100 to 120 atoms that learned potentials quenched. The other methods are single points on them, and PBEsol's and RPBE's are scaled to their own volumes. This sort of host hasn't been checked. In metallic glasses, changes between guests in the main method's mean activation over the host's own atom missed those in measured activation energies of diffusion by 105% of their size. Sites differ, and one guest's barriers in one host scatter by a median 60% of their mean."], "members": [{"member": "Li", "note": "From both sites the guest relaxed to within 1 Å of one place, so it makes no hop between them."}, {"member": "Be", "r²SCAN": 0.16, "RPBE": 0.12}, {"member": "B", "note": "Its record lists a doubt.", "r²SCAN": 0.68, "PBEsol": 0.67, "RPBE": 0.71}, {"member": "Na", "note": "From both sites the guest relaxed to within 1 Å of one place, so it makes no hop between them."}, {"member": "Al", "note": "Its record lists a doubt.", "r²SCAN": 0.1, "RPBE": 0.08}, {"member": "Si", "note": "Its record lists a doubt.", "r²SCAN": 0.12, "PBEsol": 0.08}, {"member": "P", "note": "The guest hardly rests at its start, as its path rises by under 0.05 eV, on the band or in the single points."}, {"member": "K", "note": "From both sites the guest relaxed to within 1 Å of one place, so it makes no hop between them."}, {"member": "Ti", "note": "Its record lists a doubt.", "r²SCAN": 0.44, "PBEsol": 0.47, "RPBE": 0.36}, {"member": "V", "r²SCAN": 0.46, "PBEsol": 0.66, "RPBE": 0.49}, {"member": "Cr"}, {"member": "Mn"}, {"member": "Fe"}, {"member": "Co"}, {"member": "Ni"}, {"member": "Cu", "note": "Its record lists a doubt."}, {"member": "Zn", "note": "Its record lists a doubt.", "PBEsol": 0.11, "RPBE": 0.12}, {"member": "Ga", "note": "Its record lists a doubt.", "r²SCAN": 0.1, "PBEsol": 0.08, "RPBE": 0.08}, {"member": "Ge", "note": "Its record lists a doubt.", "r²SCAN": 0.11, "RPBE": 0.08}, {"member": "Y", "note": "From both sites the guest relaxed to within 1 Å of one place, so it makes no hop between them."}, {"member": "Zr", "note": "From both sites the guest relaxed to within 1 Å of one place, so it makes no hop between them."}, {"member": "Nb", "r²SCAN": 0.34, "PBEsol": 0.35, "RPBE": 0.31}, {"member": "Mo", "r²SCAN": 0.53, "PBEsol": 0.55, "RPBE": 0.47}, {"member": "Ru", "PBEsol": 0.23}, {"member": "Rh", "note": "The guest hardly rests at its start, as its path rises by under 0.05 eV, on the band or in the single points."}, {"member": "Pd", "note": "The guest hardly rests at its start, as its path rises by under 0.05 eV, on the band or in the single points."}, {"member": "Ag", "note": "From both sites the guest relaxed to within 1 Å of one place, so it makes no hop between them."}, {"member": "In", "note": "From both sites the guest relaxed to within 1 Å of one place, so it makes no hop between them."}, {"member": "Sn", "note": "From both sites the guest relaxed to within 1 Å of one place, so it makes no hop between them."}, {"member": "Sb", "note": "From both sites the guest relaxed to within 1 Å of one place, so it makes no hop between them."}, {"member": "La", "note": "From both sites the guest relaxed to within 1 Å of one place, so it makes no hop between them."}, {"member": "Hf", "note": "From both sites the guest relaxed to within 1 Å of one place, so it makes no hop between them."}, {"member": "Ta", "r²SCAN": 0.37, "PBEsol": 0.37, "RPBE": 0.33}, {"member": "W", "r²SCAN": 0.56, "PBEsol": 0.56, "RPBE": 0.5}, {"member": "Re", "r²SCAN": 0.36, "PBEsol": 0.42, "RPBE": 0.31}, {"member": "Ir", "note": "The guest hardly rests at its start, as its path rises by under 0.05 eV, on the band or in the single points."}, {"member": "Pt", "note": "The guest hardly rests at its start, as its path rises by under 0.05 eV, on the band or in the single points."}, {"member": "Au", "note": "Its record lists a doubt.", "r²SCAN": 0.14, "PBEsol": 0.1}, {"member": "Bi", "note": "From both sites the guest relaxed to within 1 Å of one place, so it makes no hop between them."}]}, {"quantity": "the energy of forming the vacancy beside the guest and making the hop, over that for the host's own atom, in eV", "methods_and_checks": ["Plane-wave PAW DFT, on paths that a learned potential proposed, in cells of 100 to 120 atoms that learned potentials quenched. The other methods are single points on them, and PBEsol's and RPBE's are scaled to their own volumes. This sort of host hasn't been checked. In metallic glasses, changes between guests in the main method's mean activation over the host's own atom missed those in measured activation energies of diffusion by 105% of their size. Sites differ, and one guest's barriers in one host scatter by a median 60% of their mean."], "members": [{"member": "Li", "note": "From both sites the guest relaxed to within 1 Å of one place, so it makes no hop between them."}, {"member": "Be", "r²SCAN": 0.65, "PBEsol": 0.72, "RPBE": 0.61}, {"member": "B", "note": "Its record lists a doubt.", "r²SCAN": 1.54, "PBEsol": 1.61, "RPBE": 1.49}, {"member": "Na", "note": "From both sites the guest relaxed to within 1 Å of one place, so it makes no hop between them."}, {"member": "Al", "note": "The guest's places with and without the vacancy are 1.7 Å apart, so the difference between two sites might count as binding."}, {"member": "Si", "note": "The guest's places with and without the vacancy are 1.9 Å apart, so the difference between two sites would count as binding."}, {"member": "P", "note": "The guest hardly rests at its start, as its path rises by under 0.05 eV, on the band or in the single points."}, {"member": "K", "note": "From both sites the guest relaxed to within 1 Å of one place, so it makes no hop between them."}, {"member": "Ti", "note": "Its record lists a doubt.", "r²SCAN": 0.18, "PBEsol": 0.22, "RPBE": 0.11}, {"member": "V", "r²SCAN": 0.66, "PBEsol": 0.91, "RPBE": 0.71}, {"member": "Cr"}, {"member": "Mn"}, {"member": "Fe"}, {"member": "Co"}, {"member": "Ni"}, {"member": "Cu", "note": "The guest's places with and without the vacancy are 1.4 Å apart, so the difference between two sites might count as binding."}, {"member": "Zn", "note": "The guest's places with and without the vacancy are 1.4 Å apart, so the difference between two sites might count as binding."}, {"member": "Ga", "note": "The guest's places with and without the vacancy are 1.3 Å apart, so the difference between two sites might count as binding."}, {"member": "Ge", "note": "The guest's places with and without the vacancy are 1.3 Å apart, so the difference between two sites might count as binding."}, {"member": "Y", "note": "From both sites the guest relaxed to within 1 Å of one place, so it makes no hop between them."}, {"member": "Zr", "note": "From both sites the guest relaxed to within 1 Å of one place, so it makes no hop between them."}, {"member": "Nb", "r²SCAN": -0.12, "PBEsol": -0.08}, {"member": "Mo", "r²SCAN": 0.51, "PBEsol": 0.55, "RPBE": 0.49}, {"member": "Ru", "r²SCAN": 0.54, "PBEsol": 0.62, "RPBE": 0.5}, {"member": "Rh", "note": "The guest hardly rests at its start, as its path rises by under 0.05 eV, on the band or in the single points."}, {"member": "Pd", "note": "The guest hardly rests at its start, as its path rises by under 0.05 eV, on the band or in the single points."}, {"member": "Ag", "note": "From both sites the guest relaxed to within 1 Å of one place, so it makes no hop between them."}, {"member": "In", "note": "From both sites the guest relaxed to within 1 Å of one place, so it makes no hop between them."}, {"member": "Sn", "note": "From both sites the guest relaxed to within 1 Å of one place, so it makes no hop between them."}, {"member": "Sb", "note": "From both sites the guest relaxed to within 1 Å of one place, so it makes no hop between them."}, {"member": "La", "note": "From both sites the guest relaxed to within 1 Å of one place, so it makes no hop between them."}, {"member": "Hf", "note": "From both sites the guest relaxed to within 1 Å of one place, so it makes no hop between them."}, {"member": "W", "r²SCAN": 0.6, "PBEsol": 0.59, "RPBE": 0.57}, {"member": "Re", "r²SCAN": 0.73, "PBEsol": 0.77, "RPBE": 0.67}, {"member": "Ir", "note": "The guest hardly rests at its start, as its path rises by under 0.05 eV, on the band or in the single points."}, {"member": "Pt", "note": "The guest hardly rests at its start, as its path rises by under 0.05 eV, on the band or in the single points."}, {"member": "Au", "note": "The guest's places with and without the vacancy are 1.2 Å apart, so the difference between two sites might count as binding."}, {"member": "Bi", "note": "From both sites the guest relaxed to within 1 Å of one place, so it makes no hop between them."}]}]}